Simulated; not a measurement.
{"formula": "ICl3", "space_group": "P-1", "property": "relaxed structure and formation energy", "method": {"name": "r²SCAN+rVV10", "program": "dft", "known_error": "On crystals of molecules or chains in our tests, it missed measured formation enthalpies by 0.07 eV per atom and volumes by 3% on average. Its competing phases and elements may have used any of our builds. Put on one zero, their energies agreed within 0.13 meV per atom in nine of ten, but about one magnetic run in fifty ended in another state."}, "notes": ["A learned potential took the relaxation's first steps, and DFT finished it. No distortion of lower symmetry was looked for, except any that an order of spins or orbitals brings, so the crystal may be unstable against one.", "The values with spin–orbit coupling rest on a further run, with no atom moved. All the others leave it out.", "The hull is built from a list of measured and predicted phases of these elements, in the same method. Most of those were relaxed by a learned potential and then loosely by DFT, which in a few left the potential's cell as it was.", "The cohesive energy is relative to free atoms, and not to free molecules.", "A label such as Cl1 counts that element's sites, in the structure's order.", "The formation energy is relative to solid I₂ and Cl₂ molecules."], "caution": "Some of these results are doubtful; see the notes after them.", "values": {"formation_energy_eV_per_atom": -0.355, "energy_above_hull_meV_per_atom": 0, "cohesive_energy_eV_per_atom": 1.7, "band_gap_eV": 1.75, "gap_is_direct": false, "least_direct_gap_eV": 1.81, "density_g_per_cm3": 3.28, "volume_Å3_per_atom": 29.51, "magnetic_order": "none", "formation_energy_with_spin_orbit_eV_per_atom": -0.358, "band_gap_with_spin_orbit_eV": 1.74, "least_direct_gap_with_spin_orbit_eV": 1.77, "dimensions_of_bonding": 0, "is_polar": false, "nearest_neighbours_Å": {"I–Cl": 2.37}, "neighbours": {"I": "4 Cl (2 at 2.37 to 2.39 and 2 at 2.71 to 2.75 Å, the nearest two 94° apart)", "Cl1": "2 I at 2.71 and 2.75 Å (94° apart)", "Cl2": "1 I at 2.37 Å", "Cl3": "1 I at 2.39 Å"}, "lowest_mixture_of_other_formulas": [{"formula": "ICl2", "space_group": "P1", "share_of_atoms": 0.75, "formation_energy_eV_per_atom": -0.298, "structure_is_from": "OQMD"}, {"formula": "Cl2", "space_group": "Cmce", "share_of_atoms": 0.25, "formation_energy_eV_per_atom": -0.207, "structure_is_from": "the Materials Project"}], "energy_above_that_mixture_meV_per_atom": -79}, "measured": ["Measured at an unlisted temperature: a = 5.480 Å, b = 5.710 Å, c = 8.393 Å, α = 72.10°, β = 78.78° and γ = 80.83° (Boswijk and Wiebenga, Acta Crystallographica 7, 417, 1954; COD 2310749). The relaxed volume is 3.1% smaller. In the measured cell, the relaxed fractional coordinates put every atom within 0.10 Å of its measured place.", "Measured: density 3117 kg/m³ (288 K).", "Measured: density 3.12 g/cm³ (triclinic).", "Measured: formation enthalpy -89.5 kJ/mol (298 K).", "Measured: formation enthalpy -88.5 kJ/mol, or -0.229 eV/atom (298 K).", "Measured: formation enthalpy -88.5 kJ/mol (298 K).", "Measured: volume 29.24 Å³/atom (123 K, diffraction).", "Measured: volume 30.47 Å³/atom (diffraction)."], "structure": {"cell": {"a": 5.412, "b": 5.682, "c": 8.303, "alpha": 72.12, "beta": 77.56, "gamma": 80.85}, "sites": [["I", "2i", 0.1821, 0.0014, 0.1859], ["Cl", "2i", 0.1297, 0.2934, 0.86], ["Cl", "2i", 0.215, 0.7258, 0.462], ["Cl", "2i", 0.4592, 0.276, 0.2049]], "relaxed_in": "r²SCAN+rVV10", "before_relaxation": {"source": "a measured one from the Crystallography Open Database", "space_group": "P-1", "cell": {"a": 5.48, "b": 5.71, "c": 8.393, "alpha": 72.1, "beta": 78.78, "gamma": 80.83}, "sites": [["I", "2i", 0.1861, 0, 0.1861], ["Cl", "2i", 0.1281, 0.2753, 0.865], ["Cl", "2i", 0.2069, 0.7281, 0.4644], ["Cl", "2i", 0.4598, 0.2717, 0.2042]]}}, "notes_on_the_results": {"notes": ["Through its 4 Cl, I shares an edge with 1 I.", "The strongest bonds, judged by their lengths, form separate I₂Cl₆ groups, and the shortest contact between those is Cl–Cl at 3.41 Å.", "Another structure of this formula, one built by analogy in space group P2_1/c, whose strongest bonds, judged by their lengths, form chains, lies 1 meV per atom below the crystal, which counts as a tie, and its volume is about 2% larger.", "No moments survive from a start with parallel spins.", "The band gap is indirect, from the zone-boundary point k = (0.5, 0, 0.5) to a point near k = (0.18, 0.36, −0.2). The least direct gap lies at the zone-boundary point k = (0.5, 0, 0.5). Here k is in the reciprocal axes of the conventional cell.", "In our tests on crystals of molecules, so narrow a gap in r²SCAN+rVV10 was typically 25 to 40% narrower than HSE06's, which may itself be too narrow."]}, "run_times": {"relaxation_and_ground_state": ["r²SCAN+rVV10 single point, 2 runs (8 atoms): 7 s (32 k-points) and 13 s (45 k-points, spin-polarised) on 4 vCPUs (AMD EPYC).", "r²SCAN+rVV10 relaxation, 2 runs (8 atoms): 11 s (45 k-points, 10 steps) and 19 s (196 k-points, 6 steps) on 16 vCPUs (AMD EPYC).", "r²SCAN+rVV10 single point with band energies, 2 runs (8 atoms, 48 k-points): 6 s (bands at 62 k-points) and 8 s (bands at 171 k-points) on 16 vCPUs (AMD EPYC).", "r²SCAN+rVV10 single point with band energies, 2 runs (8 atoms, 48 k-points): 9 s (bands at 15 k-points) and 12 s (bands at 30 k-points) on 4 vCPUs (AMD EPYC).", "r²SCAN+rVV10+SOC single point with band energies (8 atoms, 32 k-points, bands at 14 k-points): 8 s on 16 vCPUs (AMD EPYC).", "Together these used 17 vCPU-minutes."]}}